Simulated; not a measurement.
{"formula": "Cs3Ag2AcF9", "space_group": "P-3m1", "property": "band gap", "method": {"name": "HSE06, without phonons or spin–orbit coupling", "program": "The DFT code, with its own PAW data", "known_error": "We have no test on such magnets, and in our tests on 44 magnetic insulators of 3d metals HSE06 missed the measured gap by 0.7 eV on average."}, "notes": ["HSE06 with spin–orbit coupling isn't set up here for magnets.", "Spin–orbit coupling, which is left out, may change this gap.", "The remaining notes are on the crystal's structure and ground state.", "Without a U, r²SCAN can turn an insulating oxide or halide with moments into a metal.", "r²SCAN can give a metal moments that are too large, or that the real one lacks, and can choose the wrong order."], "caution": "The crystal's structure or ground state is in some doubt; see the notes after the results.", "structure": {"cell": {"a": 6.501, "c": 8.369}, "sites": [["Cs", "1a", 0, 0, 0], ["Cs", "2d", "1/3", "2/3", 0.2824], ["Ag", "2d", "1/3", "2/3", 0.8458], ["Ac", "1b", 0, 0, 0.5], ["F", "3e", 0.5, 0, 0], ["F", "6i", 0.1675, 0.8325, 0.6758]], "relaxed_in": "r²SCAN", "starting_structure": "a calculated one from the Alexandria database"}, "values": {"band_gap_eV": 0.38, "gap_type": null, "least_direct_gap_eV": null, "band_gap_with_spin_orbit_eV": null, "sizes_of_the_largest_moments_within_atomic_spheres_μB": {"Ag": 0.34, "F": 0.18}}, "ground_state": {"method": "r²SCAN", "program": "dft", "energy_above_hull_meV_per_atom": 72, "band_gap_eV": 0.0, "band_gap_with_spin_orbit_eV": 0.0, "magnetic_order": "ferromagnetic", "kind_of_order_is_decided_in_this_method": false}, "notes_on_the_results": {"notes": ["By itself the majority spin has a gap of 4.80 eV, and the minority spin one of 0.38.", "The band edges were sought over the whole zone, but the least direct gap wasn't.", "HSE06's state is the lowest that the DFT code found in a search among other orbitals, spin states and valences, in the ground state's cell and magnetic order.", "It lies 5.5 meV per atom below the state that HSE06 reaches without a search, which has no gap.", "Its electrons have less symmetry than the structure, which wasn't relaxed in that state.", "A distortion would probably widen the gap.", "The search can miss a lower state, and doesn't try orders of the charges or orbitals that need a larger cell.", "The gap is from a k-mesh of 48 points, and is 1% narrower on one of 144.", "The remaining notes are on the crystal's structure and ground state.", "The magnetic order is undecided, since the lowest states are too close to rank with confidence.", "The Ag ions lie on a symmetry axis and, by a rough count from the net moment, may have their d level partly filled. Uniform strains that split it led to no clearly lower state, but no run started from a Jahn–Teller distortion that alternates from ion to ion. So r²SCAN could have missed a gap that needs such a distortion, or an order of the orbitals or charges.", "The ground state's Fermi level lies about 0.2 eV below a gap of about 3.2 eV, with 1 hole between them for every 15 atoms."]}, "run_times": {"this_property": ["HSE06 single point (15 atoms, 48 k-points, spin-polarised): 50 s on 16 vCPUs (Intel Xeon).", "HSE06 search for a lower state of the electrons (15 atoms, 48 k-points, spin-polarised): 9.6 min on 16 vCPUs (Intel Xeon).", "HSE06 single point with a search for the band edges (15 atoms, 48 k-points, spin-polarised): 87 s on 16 vCPUs (Intel Xeon).", "HSE06 single point with a search for the band edges, on a denser k-mesh (15 atoms, 144 k-points, spin-polarised): 3.8 min on 16 vCPUs (Intel Xeon).", "Together these used 4.2 vCPU-hours."]}}